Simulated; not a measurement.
{"formula": "Y2In2SeS3", "space_group": "P3m1", "property": "band gap under pressure", "method": {"name": "r²SCAN+rVV10, from cells of slightly less and more volume with the shape and atoms relaxed, at 0 K", "program": "dft", "known_error": "In our tests of r²SCAN on nine mostly stiff crystals without moments, the gap's dE/d ln V was on average 1.0 eV from the measured one and its dE/dP 7 meV per GPa, though a soft crystal's error per GPa can be many times that."}, "caution": "Some of these results are doubtful; see the notes after them.", "structure": {"cell": {"a": 3.983, "c": 15.096}, "sites": [["Y", "1a", 0, 0, 0], ["Y", "1a", 0, 0, 0.4925], ["In", "1b", "1/3", "2/3", 0.2438], ["In", "1c", "2/3", "1/3", 0.7508], ["Se", "1b", "1/3", "2/3", 0.6049], ["S", "1b", "1/3", "2/3", 0.9022], ["S", "1c", "2/3", "1/3", 0.1015], ["S", "1c", "2/3", "1/3", 0.3953]], "relaxed_in": "r²SCAN+rVV10", "starting_structure": "a calculated one from the Open Quantum Materials Database"}, "values": {"gap_slope_with_pressure_meV_per_GPa": -55.8, "gap_slope_with_log_volume_eV": 2.54, "least_direct_gap_slope_with_log_volume_eV": null, "hydrostatic_bulk_modulus_GPa": 45.5}, "ground_state": {"method": "r²SCAN+rVV10", "program": "dft", "energy_above_hull_meV_per_atom": 87, "band_gap_eV": 1.05, "magnetic_order": "none"}, "notes_on_the_results": {"notes": ["With 2% less and more volume (steps of 0.02 in ln V), and the shape and atoms relaxed, the pressure changes by +0.95 and −0.87 GPa, which is a bulk modulus of 45.5 GPa. Each 1% of volume changes a by 0.34% and c by 0.31%.", "The r²SCAN+rVV10 gap changes by −51 meV when squeezed and by +50 meV when stretched, so dE/d ln V is 2.54 eV and dE/dP is −55.8 meV per GPa.", "The least direct gap changes by −32 meV when squeezed and by +22 meV when stretched. Those make no single slope. The squeezed side alone gives a dE/d ln V of 1.62 eV and the stretched side 1.12, and neither counts as a result.", "The remaining notes are on the crystal's structure and ground state.", "At its size, the gap in r²SCAN+rVV10 is typically 20 to 40% too narrow, by our tests, and can be under half the real one."]}, "run_times": {"this_property": ["r²SCAN+rVV10 relaxation in a fixed cell, 5 runs (8 atoms, 225 k-points): from 6 s (1 step) to 17 s (6 steps) on 16 vCPUs (AMD EPYC), summing to 61 s.", "r²SCAN+rVV10 single point with band energies, 3 runs (8 atoms): from 10 s (72 k-points, bands at 27 k-points) to 16 s (144 k-points, bands at 34 k-points) on 4 vCPUs (AMD EPYC), summing to 40 s.", "Together these used 19 vCPU-minutes."]}}